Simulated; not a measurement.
{"title": "The residual resistivity of ZrN (rock salt) with Al on sites of Zr, 2.9 for each 100 of all its sites, which is 6% of its Zr sites", "composition, at.%": {"Zr": 47.1, "N": 50.0, "Al": 2.9}, "the perfect crystal": "ZrN (rock salt), Fm-3m (225)", "series": ["The residual resistivity of ZrN (rock salt) with Al on sites of Zr", "The residual resistivity of ZrN (rock salt) with defects, about 3 for each 100 of all the crystal's sites", "The residual resistivity of nitrides with Al on sites of the other element, about 3 for each 100 of all the crystal's sites"], "method": "The Kubo–Greenwood formula, summed by our own script on the levels and velocities of plane-wave PAW DFT in VASP 6.6.1, in r²SCAN, PBEsol and LDA, all on structures that PBEsol relaxed at 520 eV on 2×2×2 k-points. Each method has one self-consistent run on each cell, on 8 other inequivalent k-points, at 400 eV, with a Gaussian smearing of 0.1 eV and the PBE PAW datasets N, Al and Zr_sv. The runs have no spin, and no moments were tried. A periodic cell conducts perfectly by itself, so each one's conductivity, as a mean over directions, was summed with an added scattering rate η of 0.1 to 0.5 eV (a Lorentzian's half width), and fitted to 1/(ρ + aη) + cη. The result is the cells' mean ρ, and the extrapolation is our own. The atoms are at rest, so it leaves out phonons, as well as grain boundaries, surfaces, spin–orbit coupling and localisation beyond the cell.", "structures found by": "Three supercells of different shapes each had 104 Zr and 104 N sites. In each, 6 random Zr atoms were replaced by Al. Each cell was shaken and relaxed on the learned potential PET-MAD, and PBEsol then relaxed its atoms and its cell. The disorder is frozen in, and wasn't annealed. We didn't calculate whether the crystal would hold so much, or would hold it in this form, so a real film may instead have other defects, clusters or a second phase.", "our tests": "We compared about 680 of our results with about 3 defects for each 100 sites, in PBEsol, with the dilute limit by another method and program, which they needn't match exactly. In hosts with ample carriers, about 530 defects with no spin gave a median of 0.99 times that limit, with four fifths between 0.78 and 1.22 times, and all between 0.3 and 2.5. Another 70 weak scatterers, whose limit is under 5 µΩ·cm, gave 0.8 to 2.3 times, and 34 that were run with spin 0.2 to 1.9. In semimetals and other hosts with few carriers, 46 gave 0.1 to 3.3 times. That leaves out the cases that we call unresolved and ten whose guests lay in another place, and no larger amount was compared. The functionals share these errors, so their spread is no bound on them.", "lab check": "This method narrowly passed its lab check on crystals. r²SCAN (or PBEsol, for three with moments) was off by a factor of 1.32 on average, where our limit for passing is 1.35, against the measured residual resistivities of 21 crystals with 2 to 26% of vacancies or solutes. It gave 0.6 to 1.3 times the measured value, but 3.5 times for one nitride whose perfect crystal is unstable. It put in the right order all ten pairs that differ only in amount, and whose measured values differ by over 20%. None had interstitials or exchanged atoms, and none was of NiAl, TiN, Ru, Mo, Rh or Ir.", "results": {"r²SCAN": {"the residual resistivity, in µΩ·cm": 12.6, "the same from each cell alone, µΩ·cm": [15.3, 11.5, 11.0], "the same from η of 0.2 to 0.6 eV, µΩ·cm": 14.3, "the same for the perfect crystal, which should give zero, µΩ·cm": 0.1, "states at the Fermi level, per eV and atom": 0.31, "the perfect crystal's states there": 0.31}, "PBEsol": {"the residual resistivity, in µΩ·cm": 12.3, "the same from each cell alone, µΩ·cm": [14.8, 11.1, 10.8], "the same from η of 0.2 to 0.6 eV, µΩ·cm": 13.8, "the same for the perfect crystal, which should give zero, µΩ·cm": 0.1, "states at the Fermi level, per eV and atom": 0.33, "the perfect crystal's states there": 0.32}, "LDA": {"the residual resistivity, in µΩ·cm": 12.3, "the same from each cell alone, µΩ·cm": [14.9, 11.2, 10.8], "the same from η of 0.2 to 0.6 eV, µΩ·cm": 13.8, "the same for the perfect crystal, which should give zero, µΩ·cm": 0.1, "states at the Fermi level, per eV and atom": 0.33, "the perfect crystal's states there": 0.32}}, "the methods' range, as % of their mean": 2, "the resistivity over the number of defects for each 100 of all the sites, µΩ·cm": {"r²SCAN": 4.4, "PBEsol": 4.3, "LDA": 4.3}, "each element's rough share of the states at the Fermi level within the atoms' spheres, in r²SCAN, %": {"Zr": 82, "N": 17, "Al": 0}, "the relaxed cells, in PBEsol": {"density, g/cm³": 7.23, "the perfect crystal's density, g/cm³": 7.4, "swelling over the perfect crystal with as many sites, % by volume (unsure by 0.5 points or more)": -1.3, "the largest principal strain of any cell against the perfect crystal, at equal volumes, % (unsure by up to 2 points)": 0.2, "rms move of the atoms from their sites, Å": 0.06, "shortest and typical distance from an atom of the first element to the nearest of the second, Å": {"Al–Al": [3.04, 4.85], "Al–Zr": [3.12, 3.17], "Al–N": [2.04, 2.11], "Zr–Zr": [3.17, 3.19], "Zr–N": [2.24, 2.26], "N–N": [2.87, 3.19]}}, "the first cell": {"vectors, Å": [[6.802, -9.07, 6.809], [-11.328, -6.79, 0.008], [4.542, -6.795, -11.345]], "atoms, Å": [["N", -2.25, -18.12, -4.66], ["N", -2.26, -9.06, -9.07], ["N", 6.81, -15.86, -2.12], ["N", 9.08, -13.6, -2.27], ["N", 0.01, -17.99, -2.27], ["N", 2.28, -11.32, -6.8], ["N", 4.55, -9.05, -6.81], ["N", -4.52, -13.6, -6.94], ["N", 0.0, -15.86, -4.4], ["N", 2.28, -13.6, -4.52], ["N", 4.55, -11.33, -4.54], ["N", -4.52, -15.86, -4.53], ["N", 2.14, -15.86, -2.26], ["N", 4.54, -13.6, -2.26], ["N", 6.81, -11.33, -2.27], ["N", -2.12, -15.87, -2.26], ["N", -4.52, -9.06, -6.81], ["N", 4.68, -15.87, 0.0], ["N", 6.81, -13.74, 0.0], ["N", -2.26, -18.13, 0.0], ["N", -2.26, -11.33, -6.81], ["N", 0.02, -8.93, -6.8], ["N", 2.14, -6.8, -6.81], ["N", -6.79, -11.33, -6.81], ["N", -2.26, -13.6, -4.53], ["N", 0.02, -11.33, -4.53], ["N", 2.28, -9.06, -4.4], ["N", 4.54, -6.8, -4.54], ["N", -4.52, -11.33, -4.53], ["N", 0.01, -13.74, -2.27], ["N", 2.28, -11.19, -2.27], ["N", 4.42, -9.07, -2.27], ["N", -4.52, -13.61, -2.26], ["N", 0.02, -15.86, -0.14], ["N", 2.28, -13.6, -0.01], ["N", 4.55, -11.34, 0.0], ["N", -4.52, -15.87, 0.0], ["N", -4.53, -6.8, -4.54], ["N", 4.54, -13.59, 2.27], ["N", 6.8, -11.34, 2.27], ["N", -2.26, -15.86, 2.28], ["N", -2.25, -9.07, -4.53], ["N", 0.01, -6.8, -4.67], ["N", 2.27, -4.54, -4.54], ["N", -6.79, -9.06, -4.54], ["N", -2.25, -11.33, -2.26], ["N", 0.15, -9.06, -2.27], ["N", 2.27, -6.94, -2.27], ["N", -6.79, -11.33, -2.26], ["N", -2.26, -13.6, 0.01], ["N", 0.01, -11.33, -0.01], ["N", 2.28, -9.06, -0.14], ["N", 4.54, -6.8, 0.0], ["N", -4.53, -11.34, 0.01], ["N", 0.0, -13.6, 2.28], ["N", 2.26, -11.32, 2.27], ["N", 4.54, -9.06, 2.28], ["N", -4.53, -13.59, 2.42], ["N", -6.8, -6.79, -2.27], ["N", 2.26, -13.6, 4.54], ["N", 4.53, -11.31, 4.55], ["N", -4.54, -15.7, 4.55], ["N", -4.52, -9.06, -2.26], ["N", -2.26, -6.79, -2.27], ["N", 0.0, -4.53, -2.27], ["N", -9.07, -9.05, -2.26], ["N", -2.26, -9.07, 0.0], ["N", 0.0, -6.79, -0.01], ["N", 2.27, -4.52, 0.0], ["N", -6.8, -9.06, 0.02], ["N", -2.27, -11.33, 2.29], ["N", 0.0, -9.06, 2.27], ["N", 2.28, -6.79, 2.28], ["N", -6.79, -11.32, 2.42], ["N", -2.42, -13.59, 4.55], ["N", -0.02, -11.34, 4.54], ["N", 2.28, -9.05, 4.54], ["N", 4.66, -6.68, 4.54], ["N", -0.11, -18.23, -6.79], ["N", -6.81, -4.53, 0.0], ["N", 6.8, -18.12, -4.53], ["N", 9.08, -15.85, -4.54], ["N", 0.01, -20.38, -4.66], ["N", -4.54, -6.79, 0.01], ["N", -2.27, -4.52, 0.01], ["N", 0.01, -2.25, 0.01], ["N", -9.07, -6.79, 0.14], ["N", -4.54, -9.06, 2.29], ["N", -2.27, -6.79, 2.27], ["N", 0.01, -4.52, 2.28], ["N", -4.52, -15.71, -9.06], ["N", 2.26, -15.86, -6.8], ["N", 4.56, -13.58, -6.8], ["N", 6.97, -11.33, -6.81], ["N", -2.24, -16.0, -6.8], ["N", 2.27, -18.13, -4.53], ["N", 4.55, -15.86, -4.53], ["N", 6.82, -13.59, -4.54], ["N", -2.4, -13.59, -9.07], ["N", 0.01, -11.33, -9.06], ["N", 2.28, -9.05, -9.06], ["N", -6.65, -13.57, -9.07], ["N", -4.53, -11.46, -9.07], ["N", 0.01, -13.6, -6.8], ["Al", -2.21, -18.16, -6.79], ["Al", -4.52, -13.59, -9.07], ["Al", 0.0, -15.86, -2.27], ["Al", 0.01, -6.8, -6.8], ["Al", 2.28, -9.06, -2.27], ["Al", -4.57, -13.55, 4.55], ["Zr", 6.82, -13.58, -6.81], ["Zr", 2.26, -20.39, -4.52], ["Zr", 4.53, -18.12, -4.52], ["Zr", 6.82, -15.86, -4.54], ["Zr", 9.09, -13.59, -4.53], ["Zr", 0.0, -13.6, -9.06], ["Zr", 2.28, -11.31, -9.07], ["Zr", 4.55, -9.04, -9.07], ["Zr", 0.0, -15.86, -6.8], ["Zr", 2.27, -13.59, -6.79], ["Zr", 4.54, -11.31, -6.8], ["Zr", 0.01, -18.13, -4.52], ["Zr", 2.27, -15.87, -4.52], ["Zr", 4.55, -13.59, -4.53], ["Zr", 6.82, -11.33, -4.54], ["Zr", 0.02, -20.39, -2.27], ["Zr", 2.26, -18.12, -2.27], ["Zr", 4.55, -15.86, -2.26], ["Zr", 6.82, -13.59, -2.27], ["Zr", -2.27, -11.32, -9.08], ["Zr", 0.01, -9.05, -9.06], ["Zr", 2.27, -6.78, -9.07], ["Zr", -4.51, -15.87, -6.79], ["Zr", -2.26, -13.59, -6.8], ["Zr", 0.01, -11.34, -6.79], ["Zr", 2.28, -9.05, -6.8], ["Zr", 4.55, -6.8, -6.81], ["Zr", -2.25, -15.87, -4.54], ["Zr", 0.01, -13.6, -4.53], ["Zr", 2.28, -11.32, -4.53], ["Zr", 4.55, -9.06, -4.54], ["Zr", -2.24, -18.13, -2.26], ["Zr", 2.27, -13.61, -2.26], ["Zr", 4.54, -11.33, -2.27], ["Zr", 0.01, -18.13, -0.02], ["Zr", 2.27, -15.86, -0.01], ["Zr", 4.54, -13.61, 0.0], ["Zr", 6.81, -11.32, 0.0], ["Zr", -4.52, -11.33, -6.82], ["Zr", -2.25, -9.06, -6.8], ["Zr", 2.27, -4.54, -6.82], ["Zr", -4.52, -13.6, -4.53], ["Zr", -2.25, -11.33, -4.54], ["Zr", 0.01, -9.06, -4.54], ["Zr", 2.28, -6.8, -4.54], ["Zr", -4.51, -15.87, -2.27], ["Zr", -2.25, -13.61, -2.27], ["Zr", 0.02, -11.32, -2.27], ["Zr", 4.53, -6.81, -2.27], ["Zr", -2.26, -15.86, 0.0], ["Zr", 0.01, -13.6, 0.0], ["Zr", 2.28, -11.34, -0.01], ["Zr", 4.54, -9.06, 0.01], ["Zr", -2.25, -18.13, 2.28], ["Zr", 0.01, -15.86, 2.28], ["Zr", 2.27, -13.6, 2.26], ["Zr", 4.54, -11.32, 2.27], ["Zr", -6.79, -11.33, -4.54], ["Zr", -4.52, -9.06, -4.55], ["Zr", -2.25, -6.8, -4.54], ["Zr", 0.01, -4.53, -4.54], ["Zr", -4.52, -11.34, -2.26], ["Zr", -2.25, -9.06, -2.27], ["Zr", 0.01, -6.8, -2.27], ["Zr", 2.27, -4.53, -2.26], ["Zr", -4.53, -13.6, 0.01], ["Zr", -2.26, -11.34, 0.01], ["Zr", 0.02, -9.07, -0.01], ["Zr", 2.28, -6.79, 0.01], ["Zr", -4.53, -15.85, 2.28], ["Zr", -2.27, -13.59, 2.28], ["Zr", 0.0, -11.33, 2.26], ["Zr", 2.28, -9.05, 2.28], ["Zr", 4.53, -6.79, 2.27], ["Zr", -2.28, -15.84, 4.54], ["Zr", -0.01, -13.6, 4.55], ["Zr", 2.27, -11.32, 4.55], ["Zr", 4.55, -9.06, 4.55], ["Zr", -6.81, -9.05, -2.26], ["Zr", -4.53, -6.79, -2.27], ["Zr", -2.25, -4.53, -2.27], ["Zr", 0.0, -2.27, -2.27], ["Zr", -6.79, -11.33, 0.01], ["Zr", -4.54, -9.06, 0.02], ["Zr", -2.27, -6.8, 0.0], ["Zr", 0.01, -4.52, 0.0], ["Zr", -4.54, -11.32, 2.28], ["Zr", -2.27, -9.07, 2.28], ["Zr", 0.02, -6.79, 2.27], ["Zr", 2.28, -4.54, 2.27], ["Zr", -2.28, -11.34, 4.56], ["Zr", 0.0, -9.06, 4.55], ["Zr", -9.05, -9.05, 0.01], ["Zr", -6.81, -6.79, 0.01], ["Zr", -4.55, -4.52, 0.01], ["Zr", -2.27, -2.24, 0.01], ["Zr", 0.01, -22.64, -4.52], ["Zr", -6.8, -9.06, 2.29]]}, "run_times": ["relaxations with the learned potential PET-MAD, and not DFT, 4 runs (208 atoms): 28 to 34 s each on 4 vCPUs (AMD EPYC).", "PBEsol relaxation, in VASP, 4 runs (208 atoms): 1,912 to 6,975 s each on 32 vCPUs (AMD EPYC).", "r²SCAN single point with optical matrix elements, in VASP, 6 runs (208 atoms): 1,809 to 4,029 s each on 32 vCPUs (AMD EPYC, Intel Xeon).", "PBEsol single point with optical matrix elements, in VASP, 6 runs (208 atoms): 1,784 to 3,002 s each on 32 vCPUs (AMD EPYC, Intel Xeon).", "LDA single point with optical matrix elements, in VASP, 6 runs (208 atoms): 1,789 to 3,569 s each on 32 vCPUs (AMD EPYC, Intel Xeon)."]}